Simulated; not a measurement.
{"formula": "SrHI2", "space_group": "C2/m", "property": "relaxed structure and formation energy", "method": {"name": "r²SCAN+rVV10", "program": "our DFT code"}, "notes": ["The values with spin–orbit coupling rest on a further run, with no atom moved. All the others leave it out. In our tests on six compounds, our DFT code and VASP differed by 0.01 eV per atom on average in the coupling's effect on the formation energy.", "The hull is built from a list of measured and predicted phases of these elements, in the same method. Most of those were relaxed by a learned potential and then loosely by DFT, which in a few left the potential's cell as it was.", "The formation energy leaves out zero-point energy, which matters with so much hydrogen.", "A label such as I1 counts that element's sites, in the structure's order.", "The formation energy is relative to fcc Sr (ferromagnetic in r²SCAN+rVV10, unlike the real metal; the moments lower that metal by about 8 meV per Sr atom), H₂ molecules and solid I₂.", "The gap of a halide in r²SCAN+rVV10 is typically 25 to 35% too narrow, by our tests.", "With spin–orbit coupling a gap in r²SCAN+rVV10 is usually too narrow, so it needn't be nearer the real one than the gap without."], "values": {"formation_energy_eV_per_atom": -1.443, "energy_above_hull_meV_per_atom": 16, "cohesive_energy_eV_per_atom": 3.24, "band_gap_eV": 4.26, "gap_is_direct": false, "least_direct_gap_eV": 4.5, "density_g_per_cm3": 4.07, "volume_Å3_per_atom": 34.96, "magnetic_order": "none", "formation_energy_with_spin_orbit_eV_per_atom": -1.429, "band_gap_with_spin_orbit_eV": 4.02, "least_direct_gap_with_spin_orbit_eV": 4.27, "dimensions_of_bonding": 3, "is_polar": false, "nearest_neighbours_Å": {"H–H": 0.75, "H–I": 3.09, "Sr–H": 3.21}, "neighbours": {"Sr": "2 H at 3.21 Å and 6 I (3 at 3.29 and 3 at 3.30 Å)", "H": "1 H at 0.75 Å and 2 Sr at 3.21 Å", "I1": "1 H at 3.09 Å and 3 Sr (1 at 3.29 and 2 at 3.30 Å)", "I2": "2 H at 3.23 Å and 3 Sr (2 at 3.29 and 1 at 3.30 Å)"}, "lowest_mixture_of_other_formulas": [{"formula": "SrI2", "space_group": "Pnma", "share_of_atoms": 0.75, "formation_energy_eV_per_atom": -1.944, "structure_is_from": "the Materials Project"}, {"formula": "H2", "space_group": "I4/mmm", "share_of_atoms": 0.25, "formation_energy_eV_per_atom": -0.004, "structure_is_from": "the Materials Project"}], "energy_above_that_mixture_meV_per_atom": 16}, "structure": {"cell": {"a": 15.93, "b": 4.832, "c": 8.368, "beta": 119.73}, "sites": [["Sr", "4i", 0.2302, 0, 0.2318], ["H", "4i", 0.001, 0, 0.9562], ["I", "4i", 0.1318, 0, 0.7809], ["I", "4i", 0.3811, 0, 0.6802]], "relaxed_in": "r²SCAN+rVV10", "before_relaxation": {"source": "a calculated one from the Open Quantum Materials Database", "space_group": "P-1", "cell": {"a": 4.805, "b": 8.328, "c": 10.135, "alpha": 114.15, "beta": 102.71, "gamma": 90.46}, "sites": [["Sr", "2i", 0.2489, 0.2489, 0.4983], ["H", "2i", 0.0447, 0.9621, 0.9876], ["I", "2i", 0.1581, 0.8151, 0.301], ["I", "2i", 0.3428, 0.6816, 0.6996]]}}, "notes_on_the_results": {"notes": ["DFT reaches this structure both by itself and after a learned potential has taken the relaxation's first steps. No distortion of lower symmetry was looked for, except any that an order of spins or orbitals brings, so the crystal may be unstable against one.", "The crystal's relaxation began in space group P-1 with 8 atoms in the primitive cell, and ended within 0.03 Å of the higher symmetry of space group C2/m.", "Through its 2 H and 6 I, Sr shares edges with 7 Sr.", "The crystal's strongest bonds, judged by their lengths, formed layers before its relaxation, and now form a three-dimensional network. A bond that joins them, Sr–H, has shortened from 4.59 to 3.21 Å.", "No other structure of this formula was found to lie lower.", "No moments survive from a start with parallel spins.", "The band gap is indirect, from Γ to a point near k = (0.01, 0.44, −0.5). The least direct gap lies at Γ. Here k is in the reciprocal axes of the conventional cell."], "on_the_method": {"known_error": "On compounds with a large volume per atom in our tests, it missed measured formation enthalpies by 0.06 eV per atom and volumes by 1.7% on average. Its competing phases and elements may have used any of our builds. Put on one zero, their energies agreed within 0.13 meV per atom in nine of ten, but about one magnetic run in fifty ended in another state."}}, "run_times": {"relaxation_and_ground_state": ["The learned potential PET-MAD, first guess at the structure, which DFT may not use (8 atoms): 12 s on 4 vCPUs (AMD EPYC).", "Our DFT code, r²SCAN+rVV10 single point, 2 runs (8 atoms): 5 s (24 k-points) and 15 s (36 k-points, spin-polarised) on 4 vCPUs.", "Our DFT code, r²SCAN+rVV10 single point (8 atoms, 36 k-points, spin-polarised): 5 s on 16 vCPUs (AMD EPYC).", "Our DFT code, r²SCAN+rVV10 relaxation, 3 runs (8 atoms): from 4 s (24 k-points, 2 steps) to 7 s (160 k-points, 2 steps) on 16 vCPUs, summing to 18 s.", "Our DFT code, r²SCAN+rVV10 relaxation (8 atoms, 16 k-points, 9 steps): 18 s on 4 vCPUs (Intel Xeon).", "Our DFT code, r²SCAN+rVV10 single point with band energies, 2 runs (8 atoms, 36 k-points): 4 s (bands at 52 k-points) and 22 s (bands at 154 k-points) on 16 vCPUs.", "Our DFT code, r²SCAN+rVV10 single point with band energies (8 atoms, 36 k-points, bands at 15 k-points): 11 s on 4 vCPUs (Intel Xeon).", "Our DFT code, r²SCAN+rVV10+SOC single point with band energies, 2 runs (8 atoms, 24 k-points): 18 s (with a search for the band edges over many further k-points) and 32 s (bands at 13 k-points) on 16 vCPUs (Intel Xeon).", "Together these used 30 vCPU-minutes."]}}